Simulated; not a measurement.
{"fragment": "SiH2I2", "formula": "SiH2I2", "covered_by": "Nb*, 26 in the cell, or 16.9 a nm²", "face": "NbSi₂(10-12)", "about": "Part of a network of reactions for the thermal atomic layer deposition of NbSi2 on itself. The slab was cut from the crystal at rev-vdW-DF2's lattice (a = 4.810, c = 6.607 Å), and is 7.6 Å thick, with its lowest 52% of atoms held and Si outermost. In rev-vdW-DF2 it had the lowest surface energy, by only 1 to 3%, of 24 endings of 6 low-index faces that aren't polar, each in its smallest cell, at chemical potentials midway between those of the film's equilibria with its two neighbouring solids. In rev-vdW-DF2's tests of this slab with Cl, CO and an adatom, a finer k-mesh than the energies' moved an energy of adsorption by up to 0.006 eV (0.5%), a wider cell (where the site was the same) by 0.01 eV (1.0%), and more held layers by 0.03 eV (2.5%), where the percentages are of those energies' mean size.", "method": "Plane-wave PAW DFT in our DFT code. rev-vdW-DF2 made the structures and vibrations, from starts that learned potentials proposed, and r²SCAN+rVV10, optB88-vdW and RPBE are single points on those structures. optB88-vdW is close kin to rev-vdW-DF2, so their agreement shows little. RPBE has no dispersion, so it binds large fragments too weakly, to the slab and to each other. A star marks what is adsorbed. Energies are electronic, with no zero-point energy unless they say so. PET-MAD ran with D3 dispersion. The slab is Nb27Si60, with its lowest 45 atoms held, in a cell of 1.53 nm² by 30 Å, with a dipole correction. Its k-mesh is 2×2 shifted for structures and 3×3 shifted for energies, which are extrapolated from a Gaussian smearing of 0.2 eV. Each energy had a search for lower electronic states. rev-vdW-DF2's also tested for a magnet, and the other methods have spin only where it found one. In a bond or a structure the slab's atoms are marked (s) and the layer's (l), and z is from the slab's highest atom under the layer alone. Atoms count as bonded within 1.22 times the sum of their covalent radii plus 0.1 Å, and hollows of different stacking aren't told apart. The layer serves as the surface. Its atoms stay near their places in the lowest arrangement found in which all touch the slab, and none of the slab's moves by over about 1.8 Å. Each energy is taken against that layer alone. Whatever the equation names is added to the whole layer. Whether such a layer would form, or last at a process's temperature, isn't tested here.", "the_layer_alone_in_rev-vdW-DF2": {"copies_by_their_bonds": {"Nb to 1 Si": 9, "Nb to 1 Nb and 2 Si": 4, "Nb to 2 Nb and 5 Si": 3, "Nb to 1 Nb and 3 Si": 3, "Nb to 3 Nb and 4 Si": 3, "Nb to 2 Nb and 3 Si": 2, "Nb to 1 Nb and 1 Si": 1, "Nb to 2 Nb and 4 Si": 1}, "contacts_of_bonding_length_between_copies": {"Nb–Nb": 82}, "it_rebuilds_the_face": "It moves atoms of the slab by up to about 1.8 Å."}, "known_errors": ["Against 9 binding energies of H, O and small molecules on Ru, Rh and Ir, derived from measurements, the mean absolute error was 0.33 eV (29% of the mean size) in rev-vdW-DF2, 0.49 (43%) in r²SCAN+rVV10, 0.33 (29%) in optB88-vdW and 0.29 (25%) in RPBE. In rev-vdW-DF2, all of them were too strong. RPBE's error is mostly that of NH₃ and two alkanes, which it binds too weakly or not at all. In rev-vdW-DF2, 7 differences between them of over 0.2 eV (0.61 on average) were 25% off, and 100% had the right sign. So rev-vdW-DF2 missed our pass mark (0.2 eV and 25%, with differences under 50% off and 85% right in sign). Trends between faces are barely tested. No measured case had a halogen, a precursor or a large ligand, or was on Mo or a compound.", "That check is of clean faces. Among spectators only two values were checked, water's binding among O on Ru and CO's barrier to burning among O on Rh (with 0.44 of a layer, against the measured 0.5), and the mean absolute error was 0.18 eV (20% of the mean size) in rev-vdW-DF2, 0.33 (37%) in r²SCAN+rVV10, 0.18 (21%) in optB88-vdW and 0.27 (30%) in RPBE. These are too few for a pass.", "A lower arrangement may exist. A fragment that is no step's reactant has seldom had such a start.", "Of 161 random states and tops on covered faces, a search twice as long from another seed found one lower by over 0.1 eV for 29 (18%), by 1.12 eV at most, and only a higher one for 25. It found one for 1 of the 2 that had none.", "In 14 random cases with no spin in the narrower cells, VASP's r²SCAN+rVV10 gave the saddles' heights over their two ends within 0.008 eV of this program's on average (1.0% of their mean size), and 0.04 eV at worst."], "search": "The learned potential PET-MAD relaxed 112 starts, and then 64 changes to the lowest. The starts brought the free molecule down onto the layer, so a lower form may lie behind a barrier. Another learned potential relaxed the lowest again, with more starts. DFT relaxed 5 of the proposed structures.", "outcome": "No minimum was found in which it and the layer both stay whole. In rev-vdW-DF2 the lowest of the starts that broke gave 2 H* + 2 I* + Si*.", "run_times": ["a search for a fragment's layers with the learned potential PET-MAD (117 atoms): 2,998 s on 16 vCPUs (AMD EPYC).", "anneals by molecular dynamics, and relaxations with a learned potential, and not DFT (113 atoms): 100 s on one shared H100.", "relaxations with a learned potential, and not DFT, 2 runs (113 to 118 atoms): 2 to 59 s each on one shared H100.", "rev-vdW-DF2 relaxation of a slab in our DFT code, 9 runs (113 to 118 atoms): 235 to 2,786 s each on 16 vCPUs (AMD EPYC, Intel Xeon).", "rev-vdW-DF2 single point on a slab in our DFT code, with a search for lower electronic states, 3 runs (113 atoms): 52 to 1,480 s each on 16 vCPUs (AMD EPYC, Intel Xeon).", "a search for a fragment's poses with the learned potential PET-MAD (118 atoms): 2,305 s on 16 vCPUs (Intel Xeon).", "r²SCAN+rVV10 single point on a slab in our DFT code, with a search for lower electronic states (113 atoms): 257 s on 16 vCPUs (AMD EPYC).", "optB88-vdW single point on a slab in our DFT code, with a search for lower electronic states (113 atoms): 126 s on 16 vCPUs (Intel Xeon).", "RPBE single point on a slab in our DFT code, with a search for lower electronic states (113 atoms): 78 s on 16 vCPUs (AMD EPYC)."]}